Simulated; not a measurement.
{"formula": "Nd3IrO7", "space_group": "Pm", "property": "refractive index and optical absorption", "method": {"name": "r²SCAN by independent particles, moved to HSE06's gap, without excitons, local fields, phonons or spin–orbit coupling", "program": "our DFT code", "known_error": "We have no test on magnets or with 4f electrons held in the core, and in our tests on 54 other crystals with direct gaps over 1.2 eV, it missed the refractive index measured below the gap by 3% on average."}, "notes": ["The shift exceeds the gap that it corrects, so the strength of the absorption near the edge is uncertain. Where that absorption is strong, the index is uncertain too, even at long wavelengths. In a magnet one shift for all transitions is crude, and those within an ion's own shell, which colour many such crystals, are missing. If p, d or f levels of Ir form a band edge, spin–orbit coupling mixes them, which can brighten a weak or forbidden transition, though not one that parity forbids. The 4f electrons of Nd are held in the core, so every transition from or to them is missing, and the real crystal can absorb light below these onsets.", "Spin–orbit coupling, which is left out, may change the gap and this spectrum.", "Spin–orbit coupling, which is left out, may lower the onsets.", "The onsets share the error of HSE06's gap. In our one test on a magnet of a 4d or 5d metal HSE06's gap was about 2 eV wider than the measured one, and in 44 magnetic insulators of 3d metals it missed by 0.7 eV on average.", "The remaining notes are on the crystal's structure and ground state.", "The crystal's structure is within 0.1 Å of space group Amm2.", "Nd is calculated as trivalent, with its 4f electrons held in the core, so their moment and levels are left out. Its PAW file is pslibrary's, regenerated with an added f projector that was set by agreement with VASP.", "The ground state's values with spin–orbit coupling are our DFT code's without it, plus the changes that VASP finds in r²SCAN, since our DFT code can't add it with our PAW files that hold 4f electrons in the core.", "The magnetic orders were compared without spin–orbit coupling, which is strong on Ir, and can change which is lowest.", "r²SCAN can choose the wrong magnetic order, or give one to a crystal that really has none."], "caution": "Some of these results are doubtful; see the notes after them.", "values": {"refractive_index_at_long_wavelengths": 2.39, "electronic_permittivity": 5.69, "refractive_index_at_589_nm": 2.48, "refractive_index_at_589_nm_by_polarisation": {"along b": 2.49, "at 5° from c": 2.4, "nearly perpendicular to the bc plane": 2.61}, "birefringence_at_long_wavelengths": 0.15, "birefringence_at_589_nm": 0.209, "abbe_number": null, "onset_of_direct_absorption_at_1_per_μm_eV": 1.45, "onset_above_band_gap_eV": 0.07, "onset_of_direct_absorption_at_10_per_μm_eV": 2.24, "direct_absorption_at_589_nm_per_μm": 8.6, "efficiency_of_an_ideal_solar_cell_0.5_μm_thick_by_direct_absorption_percent": 30.1}, "structure": {"cell": {"a": 6.606, "b": 7.492, "c": 6.698, "beta": 110.81}, "sites": [["Nd", "1a", 0, 0, 0], ["Nd", "1a", 0.4352, 0, 0.5621], ["Nd", "1b", 0.0528, 0.5, 0.1584], ["Nd", "1b", 0.6064, 0.5, 0.6171], ["Nd", "2c", 0.5565, 0.2473, 0.1203], ["Ir", "2c", 0.0186, 0.2515, 0.5791], ["O", "1a", 0.1075, 0, 0.6736], ["O", "1a", 0.3678, 0, 0.1992], ["O", "1a", 0.6266, 0, 0.9233], ["O", "1b", 0.4219, 0.5, 0.2477], ["O", "1b", 0.6735, 0.5, 0.9757], ["O", "1b", 0.922, 0.5, 0.4829], ["O", "2c", 0.0653, 0.2918, 0.8829], ["O", "2c", 0.3128, 0.2959, 0.6135], ["O", "2c", 0.7093, 0.2095, 0.5226], ["O", "2c", 0.9519, 0.2114, 0.2642]], "relaxed_in": "r²SCAN", "starting_structure": "a calculated one from the Materials Project"}, "ground_state": {"method": "r²SCAN", "program": "our DFT code", "energy_above_hull_meV_per_atom": 10, "magnetic_order_without_4f_moments": "antiferromagnetic"}, "notes_on_the_results": {"notes": ["Every transition is moved up by 1.11 eV, which makes the least direct gap 1.45 eV, as in HSE06. The band gap in HSE06 is 1.37 eV, and without phonons nothing is absorbed between the two.", "The transition across r²SCAN's least direct gap is forbidden or nearly so: its Kane energy 2|p|²/m is under 0.01 eV. No transition at that point up to 3.0 eV higher has a mean Kane energy of 1 eV.", "The polarisations' onsets lie close together: their spread, from where one reaches 1 per μm to where all do, is 0.02 eV.", "Up to 8 eV, the mean ε₂, smoothed, has peaks of 1.9 at 1.6 eV, 2.1 at 2.3 eV and 4.4 at 3.8 eV.", "Light of 589 nm lies above the direct gap, so the index there is the real part of a complex one, which we haven't tested and which can change fast with the wavelength. The mean index doesn't rise from 656 nm to 486, where it is 2.40 and 2.09, so it has no Abbe number.", "Sunlight (AM1.5G) offers 33.9 mA/cm² above the band gap of 1.37 eV, of which a film 500 nm thick on a mirror, with no reflection at its front, absorbs 30.4 by direct transitions. With only the radiative loss of a perfect absorber with that gap, a film's efficiency would be 30.1%. That is as uncertain as the absorption near the edge.", "HSE06 can hold up moments and open a false gap in a compound of a 4d or 5d metal that is really a metal, as many ruthenates and molybdates are.", "The remaining notes are on the crystal's structure and ground state.", "The crystal's relaxation began in space group Cmcm with 22 atoms in the primitive cell, and didn't keep that symmetry.", "The crystal lies 10 meV per atom above another structure of this formula, one from the Materials Project in space group P2_1/c.", "The pattern of the opposed spins is in doubt, since the order that was lowest in rougher runs seems to lack a change of structure by which the ground state gained.", "The ground state's band edges weren't searched for again with spin–orbit coupling, so its gap with that may be too wide.", "Without a U, the gap in r²SCAN of a compound with moments on an open d shell can be several times too narrow.", "By the formula's charges, its Ir has four 5d electrons, and in an octahedron spin–orbit coupling usually leaves such an ion with no moment (J = 0). So the real crystal may well have no moments on Ir, and no order of them. In our tests K₂OsBr₆ and Ba₂YIrO₆ kept their moments even with the coupling, though both are really non-magnetic (Warzanowski et al., doi:10.1103/PhysRevB.108.125120, 2023; and Hammerath et al., arXiv:1707.06027, 2017)."]}, "run_times": {"this_property": ["Our DFT code, HSE06 single point with band energies (44 atoms, 18 k-points, bands at 4 k-points, spin-polarised): 22 min on 32 vCPUs (AMD EPYC).", "Our DFT code, r²SCAN single point with independent-particle optics, 2 runs (44 atoms, 192 k-points, spin-polarised): 11 min (1 k-point for the optics, 131 empty bands) and 3.3 h (212 empty bands) on 16 vCPUs (AMD EPYC).", "Together these used 68 vCPU-hours."]}}